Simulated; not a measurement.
{"formula": "AgCuFe2O4", "space_group": "P-6m2", "property": "electronic permittivity and Born charges", "method": {"name": "HSE06 perturbation theory, with the ions held, on the structure from r²SCAN+U (U = 2.5 eV on Fe), in its magnetic order and averaged over that order's domains", "program": "dft", "known_error": "In our tests of HSE06 on 15 magnetic insulators, beside four in which it gave no value or didn't finish, the electronic permittivity was typically 6% from the measured one, and no crystal's mean error was much over 10%, except in two compounds of Eu, whose values were 20 and 51% too high."}, "notes": ["The indices and the reflectance, at normal incidence, hold well below the gap and above the vibrations, and the polarisability is by Clausius and Mossotti's relation. A single permittivity is a mean over directions, and the single index and the reflectance follow from the mean electronic permittivity. The principal indices are listed lowest first, and the birefringence is their spread.", "Tensors have x along a and y in the plane of a and b, and a Born tensor is that of the atom at its site's listed position, with a row for each direction of the field. An element's sites are numbered in the structure's order.", "The structure's stability wasn't tested in HSE06.", "The remaining notes are on the crystal's structure and ground state.", "r²SCAN binds monovalent Cu in oxides too weakly against divalent Cu and the metal, by about 0.1 eV for each Cu atom in our test against measurement. So it makes Cu₂O unstable against CuO and Cu, though the real one is stable.", "In our tests on oxides, the gap in r²SCAN with a U missed measured ones by 0.5 eV on average, and was about as often too wide as too narrow.", "r²SCAN+U can choose the wrong magnetic order, or give one to a crystal that really has none."], "caution": "Some of these results are doubtful; see the notes after them.", "structure": {"cell": {"a": 3.042, "c": 11.935}, "sites": [["Ag", "1a", 0, 0, 0], ["Cu", "1d", "1/3", "2/3", 0.5], ["Fe", "2i", "2/3", "1/3", 0.2606], ["O", "2g", 0, 0, 0.1749], ["O", "2h", "1/3", "2/3", 0.347]], "relaxed_in": "r²SCAN+U (U = 2.5 eV on Fe)", "starting_structure": "a calculated one from the Open Quantum Materials Database"}, "values": {"electronic_permittivity": 6.15, "refractive_index": 2.48, "principal_refractive_indices": [2.368, 2.533, 2.533], "birefringence": 0.165, "reflectance_below_the_gap": 0.181, "electronic_polarisability_Å3_per_formula_unit": 14.4, "electronic_permittivity_tensor": [[6.42, 0, 0], [0, 6.42, 0], [0, 0, 5.61]], "born_charges_e": [{"site": "Ag", "mean": 1.1, "tensor": [[0.68, 0, 0], [0, 0.68, 0], [0, 0, 1.94]]}, {"site": "Cu", "mean": 0.78, "tensor": [[0.52, 0, 0], [0, 0.52, 0], [0, 0, 1.31]]}, {"site": "Fe", "mean": 3.72, "tensor": [[4.25, 0, 0], [0, 4.25, 0], [0, 0, 2.66]]}, {"site": "O1", "mean": -2.4, "tensor": [[-2.47, 0, 0], [0, -2.47, 0], [0, 0, -2.27]]}, {"site": "O2", "mean": -2.26, "tensor": [[-2.39, 0, 0], [0, -2.39, 0], [0, 0, -2.01]]}]}, "ground_state": {"method": "r²SCAN+U", "program": "dft", "energy_above_hull_meV_per_atom": 59, "magnetic_order": "antiferromagnetic"}, "notes_on_the_results": {"notes": ["Where the gap without exact exchange is narrow or closed, as it is here, HSE06's electronic permittivity can be far off.", "The remaining notes are on the crystal's structure and ground state.", "In its magnetic order, a distortion strains the crystal by up to 0.2%, which is averaged out in the structure that is given."]}, "run_times": {"this_property": ["HSE06 single point (32 atoms, 24 k-points, spin-polarised): 2.4 min on 16 vCPUs (Intel Xeon).", "HSE06 DFPT permittivity and Born charges with their ground state (32 atoms, 24 k-points, spin-polarised): 2.0 h on 32 vCPUs (Intel Xeon).", "Together these used 63 vCPU-hours."]}}